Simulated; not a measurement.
{"material": "amorphous Ge₈Te₇₈Se₁₄", "nominal_atomic_percent": {"Ge": 8.0, "Se": 14.0, "Te": 78.0}, "how_its_cells_were_made": "A learned potential (a NEP) cooled 6 melts of about 100 atoms (starting temperature 1200 K) at 0.7 to 2.1 K/ps, under 0.3 GPa, and another, PET-MAD, annealed them. VASP, in r²SCAN+rVV10 without spin, then relaxed each glass's atoms and volume at 0 K. The melts were cooled under a load, which was chosen to bring six trial glasses near their measured densities. So fast a quench leaves more disorder than a real glass has, and the composition may really crystallise or unmix.", "cell": "Number 5 of 6. One cell's values scatter about the glass's.", "atoms_in_the_cell": {"Ge": 8, "Se": 14, "Te": 78}, "structure": {"method": "A learned potential's quench, last relaxed in r²SCAN+rVV10 by our DFT code.", "cubic_cell_side_angstrom": 15.195, "positions_angstrom": {"Ge": [[8.81, 10.46, 1.73], [11.19, 10.55, 11.59], [3.21, 13.59, 1.55], [5.2, 2.86, 8.08], [8.03, 11.92, 12.1], [11.11, 5.98, 10.0], [6.86, 12.98, 0.68], [9.43, 9.07, 10.63]], "Se": [[12.68, 4.59, 11.04], [2.92, 2.25, 8.26], [6.38, 10.79, 1.42], [7.27, 9.77, 11.38], [8.43, 13.21, 10.11], [10.04, 11.71, 13.34], [14.39, 6.27, 5.48], [12.05, 2.27, 8.55], [12.1, 12.02, 9.91], [5.65, 4.08, 6.08], [5.28, 8.72, 8.22], [5.38, 14.57, 1.72], [9.73, 6.96, 11.68], [5.5, 4.62, 9.67]], "Te": [[1.04, 12.96, 10.81], [3.36, 11.43, 9.85], [12.41, 7.75, 8.6], [2.83, 7.19, 3.06], [15.15, 2.26, 5.28], [8.38, 1.49, 4.37], [6.17, 13.27, 13.33], [4.51, 4.48, 14.03], [3.71, 10.35, 12.74], [1.24, 6.3, 13.27], [9.05, 0.73, 13.59], [14.21, 9.72, 3.43], [14.65, 5.77, 2.87], [2.1, 0.36, 2.89], [2.43, 13.49, 14.21], [6.28, 7.3, 1.7], [4.11, 0.83, 13.98], [10.71, 4.24, 14.47], [10.78, 14.12, 10.59], [12.48, 0.35, 14.84], [11.31, 5.44, 4.93], [8.79, 7.99, 0.65], [3.5, 7.85, 11.57], [9.04, 4.68, 3.4], [0.79, 4.76, 6.8], [3.23, 12.14, 5.2], [13.29, 13.12, 13.7], [0.1, 12.13, 0.08], [9.57, 4.58, 8.35], [11.95, 8.18, 15.08], [6.74, 2.45, 13.3], [3.4, 1.15, 11.34], [8.79, 1.14, 1.35], [11.21, 1.0, 4.76], [14.12, 13.12, 2.99], [10.72, 11.84, 5.13], [7.69, 14.02, 4.88], [12.54, 9.86, 5.7], [2.79, 11.2, 2.59], [2.04, 9.76, 6.32], [1.48, 13.99, 8.1], [1.53, 3.28, 11.38], [0.75, 8.54, 14.81], [3.37, 9.2, 0.15], [5.69, 6.72, 12.96], [12.75, 3.69, 3.36], [7.04, 1.12, 8.69], [6.22, 11.03, 7.57], [6.1, 10.89, 4.81], [9.37, 8.89, 8.0], [14.59, 4.8, 15.01], [14.78, 7.22, 10.07], [8.84, 9.76, 4.4], [14.75, 1.99, 12.9], [10.82, 2.86, 12.08], [7.87, 3.82, 10.48], [1.18, 2.78, 0.28], [5.33, 2.19, 4.37], [2.44, 4.4, 2.73], [9.24, 13.52, 1.62], [10.8, 0.33, 7.47], [14.01, 15.1, 10.96], [13.27, 13.89, 5.56], [13.27, 9.4, 12.7], [7.96, 4.63, 14.66], [14.52, 0.46, 1.75], [15.19, 10.13, 10.43], [3.95, 7.78, 5.61], [14.44, 1.22, 8.55], [12.42, 10.4, 1.45], [5.05, 3.61, 1.92], [5.86, 14.32, 7.08], [2.34, 0.96, 5.92], [1.67, 7.15, 8.19], [7.35, 7.02, 8.21], [7.14, 6.58, 4.2], [5.02, 13.59, 10.14], [14.84, 12.09, 7.11]]}}, "density": {"method": "The volume that VASP's r²SCAN+rVV10 gave after the learned potential's quench.", "known_error": "It was about 4% under the measured density in 32 chalcogenide glasses and films.", "g_per_cm3": 5.51}, "thermal_conductivity": {"method": "Calculated by the harmonic theory of Allen and Feldman, in r²SCAN+rVV10 without spin, by our plane-wave PAW DFT code. That relaxed the cell's atoms again at its volume, to 0.003 eV/Å, and found its force constants by perturbation theory, at 300 eV and Γ. They were interpolated to 4×4×4 wavevectors. The long-ranged forces of the Born charges are left out in this cell, where the filled and empty levels at that k-point, which may be a defect's, lie within 0.5 eV, and the levels there are smeared by 0.05 eV. A mode's diffusivity sums its couplings to the others by the heat flux, and we gave that sum's delta function a Gaussian's standard deviation of 0.27 meV, which is four spacings of the lower half of the modes. The modes have Bose–Einstein statistics, and the structure is frozen at every temperature. Anharmonicity, the long free paths of sound waves, any electrons' heat and a film's interfaces are left out.", "known_error": "It usually reads low, and it failed its check on changes. For about 35 chalcogenide glasses and films at room temperature, it gave a median of about 0.75 of the measured value, and 0.6 to 1.15 for eight in ten. Most bulk selenides read about 0.7, as did Ge₂Sb₂Te₅, the best-measured film, while one laboratory's films and two Te-rich glasses mostly read high. It followed the changes among bulk Ge–Ga–Se glasses, but among like tellurides it did worse than assuming none. Other temperatures are unchecked, and many such glasses soften or crystallise below 600 K.", "at_300_k_w_per_m_k": 0.143, "along_x_y_and_z_at_300_k_w_per_m_k": [0.148, 0.134, 0.148], "by_temperature_w_per_m_k": {"100 K": 0.136, "150 K": 0.14, "200 K": 0.142, "250 K": 0.143, "300 K": 0.143, "400 K": 0.144, "500 K": 0.144, "600 K": 0.144}}, "notes_on_the_results": {"remarks": ["1 of the 6 melts showed Bragg peaks at first, and ended amorphous only when cooled again, faster."]}, "run_times": ["r²SCAN+rVV10 relaxation, perturbation theory and Allen–Feldman sums in our DFT code (100 atoms): 3,048 s on 16 vCPUs (AMD EPYC)."]}